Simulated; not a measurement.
{"formula": "TmCd", "space_group": "Pm-3m", "property": "the elastic constants, and the bulk, shear and Young's moduli", "method": {"name": "small strains, starting from the crystal as relaxed in PBEsol", "program": "our DFT code", "run_in": "PBEsol", "as_run": ["Our DFT code strained the relaxed crystal, in PBEsol."], "in_general": "The cell is strained slightly along each independent direction, its atoms are relaxed, and the elastic constants are read from the stresses, in the ground state's own method and magnetic order. The moduli are Hill's means for a dense polycrystal at 0 K. They say how a perfect crystal gives at first, and nothing of when it yields or breaks. Our DFT code, VASP or ABINIT gives the forces and stresses, and our own scripts fit the constants to them. Outside our DFT code they also relax the atoms, and they correct VASP's stress for its cutoff.", "caveats": ["Our PAW files hold the 4f electrons of Tm in the core, as those of a trivalent ion, so its 4f moments and levels are left out unless a method treats that shell by name."]}, "notes": ["Our DFT code strained the relaxed crystal, in PBEsol."], "caution": "Some of these results are doubtful; see the notes after them.", "values": {"bulk_modulus_in_GPa": 69, "shear_modulus_in_GPa": 31, "Young's_modulus_in_GPa": 80}, "structure": {"cell": {"a": 3.632}, "sites": [["Tm", "1a", 0, 0, 0], ["Cd", "1b", 0.5, 0.5, 0.5]], "relaxed_in": "PBEsol", "starting_structure": "a measured one from the Crystallography Open Database"}, "notes_on_the_results": {"notes": ["Elastic constants in GPa (atoms relaxed under strains of about 2%): C₁₁ = 88.9, C₁₂ = 59.1, C₄₄ = 50.0.", "A polycrystal, by Hill's mean: bulk modulus 69.0 GPa, shear modulus 30.8 GPa, Young's modulus 80.5 GPa, Poisson's ratio 0.31. The crystal is so anisotropic that the mean is only a rough guide, since Reuss's and Voigt's bounds put the shear modulus between 25.7 and 35.9 GPa."]}, "run_times": {"this_calculation": ["Our DFT code, PBEsol relaxation in a fixed cell for the elastic constants, 2 runs (2 atoms, 23×23×23 k-mesh, 1 step): 7 to 8 s each on 16 vCPUs."]}}